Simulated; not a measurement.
{"formula": "Rb2VOF5", "space_group": "I4mm", "property": "band gap under pressure", "method": {"name": "r²SCAN, from cells of slightly less and more volume with the shape and atoms relaxed, at 0 K", "program": "dft", "known_error": "In our tests of r²SCAN on nine mostly stiff crystals without moments, the gap's dE/d ln V was on average 1.0 eV from the measured one and its dE/dP 7 meV per GPa, though a soft crystal's error per GPa can be many times that."}, "notes": ["The remaining notes are on the crystal's structure and ground state.", "In a chromate or an alkali metal's vanadate, the gap in r²SCAN can be too wide, as four were by 15 to 23% in our tests."], "caution": "Some of these results are doubtful; see the notes after them.", "values": {"gap_slope_with_pressure_meV_per_GPa": 7.7, "gap_slope_with_log_volume_eV": -0.15, "least_direct_gap_slope_with_log_volume_eV": -0.24, "hydrostatic_bulk_modulus_GPa": 19.9}, "structure": {"cell": {"a": 5.95, "c": 8.766}, "sites": [["Rb", "4b", 0, 0.5, 0], ["V", "2a", 0, 0, 0.2395], ["O", "2a", 0, 0, 0.0555], ["F", "2a", 0, 0, 0.4647], ["F", "8c", 0.2171, 0.2171, 0.2604]], "relaxed_in": "r²SCAN", "starting_structure": "a calculated one from the Alexandria database"}, "ground_state": {"method": "r²SCAN", "program": "dft", "energy_above_hull_meV_per_atom": 0, "band_gap_eV": 3.3, "magnetic_order": "none"}, "notes_on_the_results": {"notes": ["With 2% less and more volume (steps of 0.02 in ln V), and the shape and atoms relaxed, the pressure changes by +0.42 and −0.38 GPa, which is a bulk modulus of 19.9 GPa. Each 1% of volume changes a by 0.31% and c by 0.38%.", "The r²SCAN gap changes by +3 meV when squeezed and by −4 meV when stretched, so dE/d ln V is −0.15 eV and dE/dP is 7.7 meV per GPa.", "The least direct gap changes by +4 meV when squeezed and by −5 meV when stretched, so its dE/d ln V is −0.24 eV and its dE/dP is 11.9 meV per GPa.", "A slope of under 1 eV in the volume is within the method's error, so even its sign is unsure."]}, "run_times": {"this_property": ["r²SCAN relaxation in a fixed cell, 7 runs (9 atoms, 245 k-points): from 18 s (1 step) to 49 s (5 steps) on 4 vCPUs (Intel Xeon), summing to 3.2 min.", "r²SCAN single point with band energies, 3 runs (9 atoms, 75 k-points, bands at 37 k-points): 13 to 15 s each on 4 vCPUs (Intel Xeon), summing to 42 s.", "Together these used 16 vCPU-minutes."]}}